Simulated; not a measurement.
{"formula": "Hf2NiRu", "space_group": "P4/mmm", "property": "Bader charges", "method": {"name": "r²SCAN, with Bader's analysis of the density", "program": "our DFT code", "known_error": "In our tests on over 100 crystals, our DFT code's and VASP's mean charges of an element differed by 0.01 e in the median, and by about 0.3 e at most, in perchlorates, where our DFT code's match a calculation with all the electrons."}, "notes": ["A Bader charge is not an oxidation state: in a salt it's usually smaller, and in an alloy it also counts how the atoms share the space.", "Our own script averages the atoms' charges, and gives any maximum of the density on a bond between two like atoms of a non-metal or metalloid to those atoms.", "Electrons between the atoms, as in an electride, count as an atom's unless the density has a maximum there.", "The values leave out spin–orbit coupling."], "caution": "The crystal's structure or ground state is in some doubt; see the notes after the results.", "values": {"mean_charges_e": {"Hf": 1.49, "Ni": -1.33, "Ru": -1.65}, "mean_basin_volumes_Å3": {"Hf": 13.5, "Ni": 17.4, "Ru": 21.1}}, "structure": {"cell": {"a": 3.208, "c": 6.376}, "sites": [["Hf", "2g", 0, 0, 0.2453], ["Ni", "1c", 0.5, 0.5, 0], ["Ru", "1d", 0.5, 0.5, 0.5]], "relaxed_in": "r²SCAN", "starting_structure": "a calculated one from the Alexandria database"}, "ground_state": {"method": "r²SCAN", "program": "our DFT code", "energy_above_hull_meV_per_atom": 84, "magnetic_order": "antiferromagnetic", "kind_of_order_is_decided_in_this_method": false}, "notes_on_the_results": {"notes": ["The remaining notes are on the crystal's structure and ground state.", "The magnetic order is undecided, since the lowest states are too close to rank with confidence. Only some starts reach its moments, and DFT often gives such a metal moments that the real one lacks, so this one's may not be real."]}, "run_times": {"this_property": ["Our DFT code, r²SCAN single point with Bader charges, 2 runs (8 atoms, 1,728 k-points, spin-polarised): 44 to 57 s each on 16 vCPUs (AMD EPYC)."]}}